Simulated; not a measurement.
{"material": "amorphous Sn₀.₈Ta₀.₂O₂.₁ on GaN", "family": "amorphous insulators on GaN and silicon carbide", "design": {"channel": "GaN", "host": "Sn", "guest": "Ta", "share": 0.2, "nitrogen": 0}, "what": "band alignment of amorphous Sn₀.₈Ta₀.₂O₂.₁ on GaN(0001)", "method": "The line-up is the mean of 10 stacks in r²SCAN, and the insulator's edges are the median of 6 vibrating cells in dielectric-dependent PBE0. All were quenched with the learned potential PET-MAD. The channel's edges are HSE06's, with spin–orbit coupling. The code is our DFT code, but for the channel's lattice and spin–orbit shift and the permittivity, which are VASP's. The interfaces are abrupt, with no interlayer. A stack has a gap if r²SCAN gives it over 0.3 eV at its one k-point. The others are averaged in, and the barriers are unsound if they are the majority. The optical permittivity is from r²SCAN in VASP.", "check_against_measurements": {"summary": "Barriers for holes were compared with 18 photoemission values from three groups, mostly of simple oxides on GaN. A change of insulator within one group's values was 0.63 eV off, against 1.03 eV for predicting no change, but among the metal oxides alone it was hardly better than predicting no change. Barriers for electrons failed the same check (1.6 eV off, no better than no change), and oxynitrides, the interface's own dipole and the other properties are unchecked.", "properties": {"barrier for holes": {"bar": "missed, with an error in a change of 0.63 eV, where 0.5 was allowed and predicting no change gives 1.03", "least_change_taken_as_resolved": "0.65 eV"}}, "failed": {"barrier for electrons": "an error in a change of 1.63 eV, against a bar of 0.50 and 1.60 for predicting no change"}}, "known_limit": "Against 12 measured cases on GaN and SiC, ten of this method's conduction edges were within about 0.8 eV, as often high as low. MgO's was about 3 eV too low, and that of an oxide of Al and Ti 1.5 eV too high. So a change in the barrier for electrons between insulators was no better than predicting none.", "caveats": ["By our own rule, a cell is partly crystallised if its cations' strongest Bragg peak is over half a perfect crystal's. Glassy ones have 0.15 to 0.4 of it, and some lie between.", "The hybrid's gaps of these glasses can miss those of real films by about 2 eV either way. Silica's is 9.9 eV against a measured 8.9 (Afanas'ev and Stesmans, 2000), and MgO's barriers on GaN are 2.3 eV for holes and 0.1 for electrons, against a measured 1.2 and 2.8 (Supardan and colleagues, 2019)."], "percent_of_stacks_with_a_gap": 100.0, "channel_gap_ev": 3.154, "values": {"electron_barrier_ev": -0.518, "hole_barrier_ev": 1.167, "insulator_gap_ev": 3.803, "density_g_cm3": 6.277, "optical_permittivity": 3.872}, "standard_errors_of_sampling": {"electron_barrier_ev": 0.119, "hole_barrier_ev": 0.126, "insulator_gap_ev": 0.068, "density_g_cm3": 0.091, "optical_permittivity": 0.042}, "partly_crystallised_but_counted_with_the_rest": {"stacks": "0 of 10", "cells_of_the_glass": "0 of 6"}, "definitions": "The barrier for holes is the channel's valence edge less the insulator's, and that for electrons is the insulator's conduction edge less the channel's. By our own rule, the glass's valence edge passes over one filled level for every 20 anions, which in oxides usually puts it 0.2 to 0.7 eV under the highest, and with nitrogen can put it further. Its conduction edge passes over up to as many empty levels that are spread over fewer than ten atoms.", "run_times": ["r²SCAN and HSE06 on the channel's crystal in our DFT code (4 atoms): 11 s on 16 vCPUs (Intel Xeon).", "melt, quench and vibrations of the glass with PET-MAD, 6 runs (93 atoms): 1,549 to 2,548 s each on 4 vCPUs (AMD EPYC).", "r²SCAN relaxation of the glass in our DFT code, 6 runs (93 atoms): 180 to 453 s each on 16 vCPUs (AMD EPYC, Intel Xeon).", "levels of the glass in our DFT code, once with HSE06 and twice with dielectric-dependent PBE0, 6 runs (93 atoms): 226 to 415 s each on 16 vCPUs (AMD EPYC, Intel Xeon).", "melt and quench of the insulator on the channel with PET-MAD, 10 runs (301 atoms): 1,029 to 1,994 s each on 16 vCPUs (AMD EPYC, Intel Xeon).", "r²SCAN relaxation of the stack in our DFT code, 10 runs (391 atoms): 469 to 1,526 s each on 16 vCPUs (AMD EPYC, Intel Xeon)."]}